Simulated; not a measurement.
{"fragment": "cyclo[C(CH2CH3)CH2CH2CHCHCH]", "formula": "C8H12", "face": "Ru(10-15)", "about": "Part of a network of reactions for the thermal atomic layer deposition of Ru on itself. The slab was cut from the crystal at rev-vdW-DF2's lattice (a = 2.711, c = 4.276 Å), and is 7.2 Å thick, with its lowest 50% of atoms held. It has narrow (0001) terraces, between steps of both close-packed sorts. In rev-vdW-DF2's tests of this slab with Cl, CO and an adatom, a finer k-mesh than the energies' moved an energy of adsorption by up to 0.01 eV (0.6%), a wider cell (where the site was the same) by 0.01 eV (0.6%), and more held layers by 0.13 eV (7.0%), where the percentages are of those energies' mean size.", "method": "Plane-wave PAW DFT. rev-vdW-DF2 made the structures and vibrations, from starts that learned potentials proposed, and r²SCAN+rVV10, optB88-vdW and RPBE are single points on those structures. optB88-vdW is close kin to rev-vdW-DF2, so their agreement shows little, and RPBE has no dispersion, so it binds large fragments too weakly. A star marks what is adsorbed. Each fragment is alone in its cell on a clean face, where a film that grows is crowded and rough. Energies are electronic, with no zero-point energy unless they say so. The slab is Ru80, with its lowest 40 atoms held, in a cell of 1.35 nm² by 25 Å, with a dipole correction. Its k-mesh is 2×2 shifted for structures and 3×3 for energies, which are extrapolated from a Gaussian smearing of 0.2 eV. Each energy had a search for lower electronic states. rev-vdW-DF2's also tested for a magnet, and the other methods have spin only where it found one. Free molecules and solids were relaxed in rev-vdW-DF2 too, in cells and meshes of their own, and each method has one cutoff for them and the slab. Atoms count as bonded within 1.22 times the sum of their covalent radii plus 0.1 Å, and hollows of different stacking aren't told apart. Wavenumbers are with the slab held still, so by the reduced mass the stretch of a bond to one of its atoms is too low, by up to about half where that atom is much the lighter.", "search": "The learned potential PET-MAD relaxed 112 starts, which were made by docking it at random sites. It then tried 96 changes to the lowest. Another learned potential relaxed 144 more starts. DFT relaxed 5 of the proposed structures.", "known_errors": ["Against 9 binding energies of H, O and small molecules on Ru, Rh and Ir, derived from measurements, the mean absolute error was 0.33 eV (29% of the mean size) in rev-vdW-DF2, 0.49 (43%) in r²SCAN+rVV10, 0.33 (29%) in optB88-vdW and 0.29 (25%) in RPBE. In rev-vdW-DF2, all of them were too strong. RPBE's error is mostly that of NH₃ and two alkanes, which it binds too weakly or not at all. In rev-vdW-DF2, 7 differences between them of over 0.2 eV (0.61 on average) were 25% off, and 100% had the right sign. So rev-vdW-DF2 missed our pass mark (0.2 eV and 25%, with differences under 50% off and 85% right in sign). Trends between faces are barely tested. No measured case had a halogen, a precursor or a large ligand, or was on Mo or a compound.", "A random 75 early fragments were searched again, about three times as hard and from another seed. In rev-vdW-DF2 that found a state over 0.1 eV lower (3% of a mean formation energy) in 6 of them, by at most 0.8 eV. The larger ones among them had had about 50 to 65 starts on PET-MAD, where later ones have 112."], "first_starts_that_became_something_else_on_PET-MAD": {"cyclo[C(CH2CH3)CH2CH2CHCCH]* + H*": 2, "cyclo[C(CH)(CH2CH3)CH2CH2CHCH]*": 2, "cyclo[C(CH2CH3)CH2CH2CCHCH]* + H*": 1, "[CH3][CH2][C]12[CH][CH]1[CH][CH2][CH2]2*": 1, "others": 1}, "adsorption_energy_eV": {"reaction": "cyclo[C(CH2CH3)CH2CH2CHCHCH](g) → cyclo[C(CH2CH3)CH2CH2CHCHCH]*", "rev-vdW-DF2": -3.17, "r²SCAN+rVV10": -3.62, "optB88-vdW": -3.09, "RPBE": -1.4, "range": "2.22 eV, 79% of their mean size (0.53 eV without RPBE)", "signs": "agree"}, "formation_energy_eV": {"reaction": "8 CH4(g) → cyclo[C(CH2CH3)CH2CH2CHCHCH]* + 10 H2(g)", "rev-vdW-DF2": 4.46, "r²SCAN+rVV10": 5.02, "optB88-vdW": 4.49, "RPBE": 7.3, "range": "2.84 eV, 53% of their mean size (0.56 eV without RPBE)", "signs": "agree"}, "desorption": {"about": "Whole, by detailed balance with an ideal gas, assuming that every collision sticks with no barrier, on 15 sites a nm². It may react sooner. The adsorbate's atoms vibrate harmonically on a rigid slab, with imaginary modes and those under 50 cm⁻¹ raised to that, which understates the entropy of what is loosely bound.", "°C": [200, 300, 400], "rev-vdW-DF2_zero_point_change_on_adsorbing_eV": -0.04, "free_energy_of_adsorption_at_10_Pa_eV": {"rev-vdW-DF2": [-1.79, -1.49, -1.2], "r²SCAN+rVV10": [-2.24, -1.95, -1.66], "optB88-vdW": [-1.71, -1.42, -1.13], "RPBE": [-0.02, 0.27, 0.56]}, "log10_rate_constant_per_s": {"rev-vdW-DF2": [-15.2, -9.3, -5.2], "r²SCAN+rVV10": [-20.0, -13.3, -8.6], "optB88-vdW": [-14.3, -8.6, -4.6], "RPBE": [3.7, 6.3, 8.0], "range": [23.7, 19.6, 16.6], "range_without_RPBE": [5.7, 4.7, 4.0]}}, "in_rev-vdW-DF2": {"bonded": "C to 1 Ru (×4)", "bonds_to_the_slab_Å": {"C8–Ru(s)": [2.19], "C9–Ru(s)": [2.24], "C11–Ru(s)": [2.21], "C13–Ru(s)": [2.21]}, "own_bonds_Å": {"C1–C5": 1.54, "C5–C8": 1.51, "C8–C9": 1.43, "C9–C11": 1.45, "C11–C13": 1.43, "C13–C15": 1.52, "C8–C18": 1.52, "C15–C18": 1.53}, "bader_charge_e": -0.26, "bader_charges_e": {"C1": 0.03, "C5": 0.01, "C8": -0.1, "C9": -0.12, "C11": -0.12, "C13": -0.12, "C15": 0.04, "C18": 0.05}, "work_function_eV": {"clean": 4.87, "with_it": 4.16}, "d_band_centre_of_the_bonded_atoms_when_clean_eV": -1.32, "largest_move_of_a_slab_atom_Å": 0.06, "wavenumbers_cm-1": "41 62 81 107 125 190 212 243 253 336 350 384 427 495 529 567 685 726 739 807 807 842 862 911 941 952 966 1017 1030 1055 1112 1127 1134 1205 1233 1244 1255 1284 1320 1343 1349 1387 1403 1419 1430 1439 1443 1448 2501 2538 2879 2886 2934 2939 2944 3013 3022 3035 3041 3055", "poses_and_their_eV_above_it_on_the_structures_mesh": [["C to 1 Ru (×4)", 0.0], ["C to 1 Ru (×4)", 0.03], ["C to 1 Ru (×4)", 0.05]], "structure_Å": "C1 0.00 0.00 3.84; H2 -0.22 -1.07 3.97; H3 -0.73 0.58 4.42; H4 1.00 0.19 4.25; C5 -0.09 0.39 2.35; H6 0.73 -0.23 1.85; H7 -1.08 0.07 1.97; C8 0.12 1.85 2.04; C9 -1.03 2.67 1.86; H10 -2.03 2.23 1.88; C11 -0.94 4.12 1.95; H12 -1.85 4.68 2.19; C13 0.33 4.76 1.98; H14 0.37 5.78 2.36; C15 1.60 3.94 2.13; H16 2.30 4.46 2.82; H17 2.21 3.90 1.18; C18 1.36 2.51 2.62; H19 1.24 2.54 3.72; H20 2.26 1.89 2.41; Ru(s) -0.17 2.10 -0.12; Ru(s) -0.42 4.79 -0.09"}, "run_times": ["a search for a fragment's poses with the learned potential PET-MAD (100 atoms): 831 s on 16 vCPUs (AMD EPYC).", "relaxations with a learned potential, and not DFT (100 atoms): 27 s on one shared H100.", "rev-vdW-DF2 relaxation of a slab, 6 runs (80 to 100 atoms): 45 to 428 s each on 16 vCPUs (AMD EPYC, Intel Xeon).", "rev-vdW-DF2 single point on a slab, with a search for lower electronic states, 3 runs (80 to 100 atoms): 31 to 678 s each on 16 vCPUs (AMD EPYC).", "r²SCAN+rVV10 single point on a slab, with a search for lower electronic states, 2 runs (80 to 100 atoms): 170 to 408 s each on 16 vCPUs (AMD EPYC, Intel Xeon).", "optB88-vdW single point on a slab, with a search for lower electronic states, 2 runs (80 to 100 atoms): 45 to 117 s each on 16 vCPUs (AMD EPYC, Intel Xeon).", "RPBE single point on a slab, with a search for lower electronic states, 2 runs (80 to 100 atoms): 39 to 88 s each on 16 vCPUs (AMD EPYC, Intel Xeon).", "rev-vdW-DF2 force constants of an adsorbate by finite differences in the DFT code, 4 runs (100 atoms): 689 to 1,675 s each on 16 vCPUs (AMD EPYC, Intel Xeon)."]}